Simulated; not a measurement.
{"subject": "A step of wet etching: the Si–N bond of Si(NHSiH₃)(NH₂)₂–NHSiH₃, attacked in water by HF with H₃O⁺, with 3 further water molecules", "context": "The cluster is a free molecule that stands for one site of silicon nitride, with no lattice to hold it. The etchant is met in acidified HF. Clusters and etchants are crossed systematically, so this needn't be a workable etch, and one step's rate isn't a film's etch rate.", "cluster_smiles": "N[Si:1](N)(N[SiH3])[NH:2][SiH3]", "etchant_smiles": "[FH:3].[OH3+]", "numbered_atoms": "1 is the centre, 2 leaves it, and 3 or an atom like it attacks. Protons on N, O, S and halogens are free to move, so the names are of the starting forms.", "total_charge": 1, "method": {"search": "A learned potential (OrbMol-v2), with a correction for the solvent that we fitted to DFT, searched at random for the complexes, intermediates and saddles, with protons passing directly or by way of the other molecules. It kept only paths on which the named etchant breaks the named bond, though a water may bind the centre too, and which leave the cluster's other bonds whole. So an attack by another of the molecules, on another bond or on a capping group may be faster. Most of that search ran on a quicker network that we taught to copy the potential, which then refined the lowest. All structures are closed shells, so no path by way of radicals, or of the solid's own electrons and holes, was searched.", "structures_and_vibrations": "B3LYP-D4 in PySCF, in a C-PCM continuum of water with SMD's radii (but at least 2 Å for metals), then converged the lowest candidates, followed each saddle downhill to both its ends by relaxations in short steps, and gave the vibrations, by differences of its forces. Its basis is def2-SVP on H to F, and def2-TZVP on heavier atoms without the main groups' f functions, with diffuse functions on N, chalcogens and halogens. Every structure, vibration and energy here is from DFT or beyond. ", "energies": "Final energies are single points by PySCF, in the def2-TZVPD basis with density fitting, in SMD's continuum of water at 25 °C, with SMD18's radii for Br and I and at least 2 Å for each metal. Elements past Kr have def2's scalar-relativistic core potentials, and there is no other relativity, no spin–orbit coupling and no counterpoise correction. The second continuum is C-PCM, with 1.2 times the van der Waals radii (1.32 Å for H, and at least 2.4 Å for metals) and no surface tensions. The values in a vacuum are on the same structures. There most ions with two or more negative charges don't bind their last electrons, which only the basis holds in. CCSD(T) is a composite estimate of its basis limit in a vacuum, with ωB97M-V's solvation energy added: Hartree–Fock in quadruple zeta, MP2's correlation extrapolated from triple and quadruple zeta (both by PySCF), and Psi4's DLPNO-CCSD(T) less its local MP2 in triple zeta, with its normal cut-offs, but for a tight one on pairs and looser ones on triples. The bases are jun-cc-pV(n+d)Z for H, B to F and Al to Cl, cc-pwCVnZ for the d block, and aug-cc-pwCVnZ less its highest diffuse shell for the heavier p block, with core potentials from Cu on. The d block's outer cores and the heavier p block's d shells are correlated, and other cores are frozen. On 14 small reactions of ours, the local approximation was 0.014 eV (0.6% of their mean size) from canonical CCSD(T) on average, and at most 0.04 eV (3%), and bound every complex a little too weakly.", "charges_and_bond_orders": "Charges, Wiberg's bond orders (both in intrinsic atomic orbitals) and frontier levels are ωB97M-V's in SMD. Atoms are numbered by their lines in that point's own structure, and angles are in degrees.", "free_energies": "A free energy adds to each method's energy the zero-point and thermal terms of a rigid rotor and harmonic oscillator, with Grimme's free-rotor entropy for soft modes, at 1 mol/L. Each state is the lowest arrangement that was found for it, with no symmetry number or entropy of conformers, so values are for one bond. Changes of conformer and of hydrogen bonds, the moves of protons away from an intermediate's centre or within the reactants' and products' complexes, and a metal's uptake of water are all taken to be fast.", "barriers_and_rates": "The barrier is the largest rise in free energy along the path, from the separate reactants, their complex, or any intermediate that is reached before that rise's top. B3LYP-D4, with estimated thermal terms, judges which minima off the path are so reached. But where such a minimum seemed deep enough to raise the barrier, and its way in lay within about 30 kJ/mol of that top, ωB97M-V at 25 °C settles it for all methods. Every method's barrier is along the path that is lowest by ωB97M-V, which needn't be its own lowest. Rates are Eyring's, with no tunnelling or recrossing. The continuum is that of pure water at 25 °C at every temperature, which is a rough stand-in for a hot or concentrated bath, and its own entropy is counted in the energy. Bringing molecules together costs a gas's entropy here, so a barrier from the separate reactants probably grows too fast with temperature, by roughly 15 kJ/mol in 100 K, and these rates give no reliable activation energy."}, "known_errors": "These calculations missed their check against measurements, in every method. On 31 measured rates of molecules in water, ωB97M-V's barriers are 13 kJ/mol (17%) off on average, which is over a hundredfold in rate. It orders 49 of 53 clearly different pairs of molecules' rates rightly, but its differences are about as far off as the measured ones are large. Against 19 etch rates of Si, Ge and their compounds, each taken as one site's barrier, it's 27 kJ/mol (30%) off, and orders only 16 of 21 clear pairs rightly, so it doesn't predict selectivities. Its 22 activation energies are 30 kJ/mol (51%) too low on average. No molecule tested an oxidation, fluoride's attack on Si, or any bond of Si or Ge but Si–O, and nothing tested HfO₂, ZrO₂, a low-k film or any III–V compound but AlN. For Si–N bonds, ωB97M-V's barriers are 38 kJ/mol (40%) too low on average against six etch rates of silicon nitride, and they wrongly make it faster than silica in dilute HF. In our own tests, three new searches in place of the one, with an earlier and less thorough way of following them up, moved 102 barriers by 4 kJ/mol (6%) on average, 13 of them by over 10, and by at most 26. Converging and vibrating the structures again in a triple-zeta basis on every atom moved 21 smaller cases' barriers by 1.2 kJ/mol (1.4%) on average, and by at most 4. The forces leave out the grid's response. Adding it, on a finer grid, moved 34 structures' free energies by 0.3 kJ/mol on average (0.4% of a typical barrier), and by at most 3.", "separate_reactants": {"about": "The zero of every level is the cluster alone at 1 mol/L, and the etchant together with its waters at 1 mol/L, each in the continuum. That leaves out the coming together of HF and H₃O⁺ from a dilute bath, whose free energy is +21 kJ/mol by ωB97M-V at 1 mol/L, from three waters round each.", "cluster": {"centre": "Si2", "centre's_charge": 1.74, "centre's_neighbours": [{"atoms": "Si2–N6", "group": "NH(Si), which leaves", "length_ang": 1.727, "bond_order": 0.76, "charge": -1.2, "hydrogen_bonds_accepted": 0}, {"atoms": "Si2–N1", "group": "NH₂", "length_ang": 1.717, "bond_order": 0.82, "charge": -1.05, "hydrogen_bonds_accepted": 0, "angle_from_the_leaving_atom": 105}, {"atoms": "Si2–N3", "group": "NH₂", "length_ang": 1.723, "bond_order": 0.78, "charge": -1.05, "hydrogen_bonds_accepted": 0, "angle_from_the_leaving_atom": 103}, {"atoms": "Si2–N4", "group": "NH(Si)", "length_ang": 1.727, "bond_order": 0.76, "charge": -1.2, "hydrogen_bonds_accepted": 0, "angle_from_the_leaving_atom": 118}], "highest_filled_eV": -9.36, "lowest_empty_eV": 0.837}, "etchant_with_its_waters": {"molecules": "HF + H₃O⁺ + 3 H₂O", "highest_filled_eV": -12.274, "imaginary_modes_counted_as_real_per_cm": ["30i"]}}, "mechanism": "associative: the centre takes a new group, and the bond breaks afterwards", "lowest_path_found": [{"point": "the reactants' complex", "molecules": "Si₃H₁₄N₄²⁺ + F⁻ + 4 H₂O", "free_energy_at_25_C_kJ_per_mol": {"ωB97M-V": -27.9, "PBE0-D3(BJ)": -36.2, "r²SCAN-D4": -30.6, "LC-ωPBE-D3(BJ)": -34.6, "ωB97M-V in C-PCM": -32.5}, "energy_without_thermal_terms_by_ωB97M-V_kJ_per_mol": -100.6, "centre": "Si2", "centre's_charge": 1.8, "centre's_neighbours": [{"atoms": "Si2–N6", "group": "NH(Si), which leaves", "length_ang": 1.681, "bond_order": 0.89, "charge": -1.18, "hydrogen_bonds_accepted": 0}, {"atoms": "Si2–N1", "group": "NH₃", "length_ang": 1.811, "bond_order": 0.6, "charge": -0.81, "hydrogen_bonds_accepted": 0, "angle_from_the_leaving_atom": 106}, {"atoms": "Si2–N3", "group": "NH₃", "length_ang": 1.801, "bond_order": 0.62, "charge": -0.83, "hydrogen_bonds_accepted": 0, "angle_from_the_leaving_atom": 114}, {"atoms": "Si2–N4", "group": "NH(Si)", "length_ang": 1.681, "bond_order": 0.9, "charge": -1.18, "hydrogen_bonds_accepted": 0, "angle_from_the_leaving_atom": 116}], "imaginary_modes_counted_as_real_per_cm": ["17i"]}, {"point": "saddle 1", "what": "Between the two ends of its descents, Si2–F8 forms.", "unstable_mode_per_cm": "101i", "that_mode_mostly_changes": ["Si2–F8"], "free_energy_at_25_C_kJ_per_mol": {"ωB97M-V": -16.5, "PBE0-D3(BJ)": -13.1, "r²SCAN-D4": -15.2, "LC-ωPBE-D3(BJ)": -16.1, "ωB97M-V in C-PCM": -17.8}, "energy_without_thermal_terms_by_ωB97M-V_kJ_per_mol": -97.8, "centre": "Si2", "centre's_charge": 1.78, "centre's_neighbours": [{"atoms": "Si2–N6", "group": "NH(Si), which leaves", "length_ang": 1.704, "bond_order": 0.83, "charge": -1.19, "hydrogen_bonds_accepted": 0}, {"atoms": "Si2–N1", "group": "NH₃", "length_ang": 1.817, "bond_order": 0.62, "charge": -0.79, "hydrogen_bonds_accepted": 0, "angle_from_the_leaving_atom": 103}, {"atoms": "Si2–N3", "group": "NH₃", "length_ang": 1.822, "bond_order": 0.59, "charge": -0.79, "hydrogen_bonds_accepted": 0, "angle_from_the_leaving_atom": 105}, {"atoms": "Si2–N4", "group": "NH(Si)", "length_ang": 1.682, "bond_order": 0.9, "charge": -1.16, "hydrogen_bonds_accepted": 0, "angle_from_the_leaving_atom": 108}, {"atoms": "Si2–F8", "group": "F", "length_ang": 2.489, "bond_order": 0.11, "charge": -0.68, "hydrogen_bonds_accepted": 2, "angle_from_the_leaving_atom": 176}], "other_imaginary_modes_counted_as_real_per_cm": ["34i"]}, {"point": "intermediate 1", "what": "an adduct", "molecules": "Si₃H₁₄N₄F⁺ + 4 H₂O", "free_energy_at_25_C_kJ_per_mol": {"ωB97M-V": -108.0, "PBE0-D3(BJ)": -101.6, "r²SCAN-D4": -104.4, "LC-ωPBE-D3(BJ)": -105.6, "ωB97M-V in C-PCM": -115.4}, "energy_without_thermal_terms_by_ωB97M-V_kJ_per_mol": -196.3, "centre": "Si2", "centre's_charge": 1.78, "centre's_neighbours": [{"atoms": "Si2–N6", "group": "NH(Si), which leaves", "length_ang": 1.718, "bond_order": 0.81, "charge": -1.17, "hydrogen_bonds_accepted": 0}, {"atoms": "Si2–N1", "group": "NH₃", "length_ang": 1.966, "bond_order": 0.46, "charge": -0.78, "hydrogen_bonds_accepted": 0, "angle_from_the_leaving_atom": 91}, {"atoms": "Si2–N3", "group": "NH₃", "length_ang": 1.873, "bond_order": 0.52, "charge": -0.79, "hydrogen_bonds_accepted": 0, "angle_from_the_leaving_atom": 115}, {"atoms": "Si2–N4", "group": "NH(Si)", "length_ang": 1.717, "bond_order": 0.81, "charge": -1.17, "hydrogen_bonds_accepted": 0, "angle_from_the_leaving_atom": 129}, {"atoms": "Si2–F8", "group": "F", "length_ang": 1.717, "bond_order": 0.47, "charge": -0.62, "hydrogen_bonds_accepted": 0, "angle_from_the_leaving_atom": 91}]}, {"point": "saddle 2", "what": "Between the two ends of its descents, Si2–O9 forms.", "unstable_mode_per_cm": "71i", "that_mode_mostly_changes": ["Si2–O9"], "free_energy_at_25_C_kJ_per_mol": {"ωB97M-V": -59.8, "PBE0-D3(BJ)": -50.9, "r²SCAN-D4": -54.9, "LC-ωPBE-D3(BJ)": -58.3, "ωB97M-V in C-PCM": -59.7}, "energy_without_thermal_terms_by_ωB97M-V_kJ_per_mol": -147.3, "centre": "Si2", "centre's_charge": 1.78, "centre's_neighbours": [{"atoms": "Si2–N6", "group": "NH(Si), which leaves", "length_ang": 1.734, "bond_order": 0.74, "charge": -1.19, "hydrogen_bonds_accepted": 0}, {"atoms": "Si2–N1", "group": "NH₃", "length_ang": 1.942, "bond_order": 0.47, "charge": -0.74, "hydrogen_bonds_accepted": 0, "angle_from_the_leaving_atom": 96}, {"atoms": "Si2–N3", "group": "NH₃", "length_ang": 1.944, "bond_order": 0.49, "charge": -0.75, "hydrogen_bonds_accepted": 0, "angle_from_the_leaving_atom": 98}, {"atoms": "Si2–N4", "group": "NH(Si)", "length_ang": 1.776, "bond_order": 0.69, "charge": -1.17, "hydrogen_bonds_accepted": 1, "angle_from_the_leaving_atom": 104}, {"atoms": "Si2–F8", "group": "F", "length_ang": 1.67, "bond_order": 0.56, "charge": -0.6, "hydrogen_bonds_accepted": 0, "angle_from_the_leaving_atom": 105}, {"atoms": "Si2–O9", "group": "OH₂", "length_ang": 2.609, "bond_order": 0.12, "charge": -0.74, "hydrogen_bonds_accepted": 1, "angle_from_the_leaving_atom": 178}]}, {"point": "intermediate 2", "what": "an adduct", "molecules": "Si₃H₁₆N₄OF⁺ + 3 H₂O", "free_energy_at_25_C_kJ_per_mol": {"ωB97M-V": -88.3, "PBE0-D3(BJ)": -79.2, "r²SCAN-D4": -85.5, "LC-ωPBE-D3(BJ)": -89.6, "ωB97M-V in C-PCM": -89.1}, "energy_without_thermal_terms_by_ωB97M-V_kJ_per_mol": -173.4, "centre": "Si2", "centre's_charge": 1.75, "centre's_neighbours": [{"atoms": "Si2–N6", "group": "NH(Si), which leaves", "length_ang": 1.78, "bond_order": 0.67, "charge": -1.18, "hydrogen_bonds_accepted": 0}, {"atoms": "Si2–N1", "group": "NH₃", "length_ang": 1.963, "bond_order": 0.45, "charge": -0.74, "hydrogen_bonds_accepted": 0, "angle_from_the_leaving_atom": 93}, {"atoms": "Si2–N3", "group": "NH₃", "length_ang": 1.966, "bond_order": 0.45, "charge": -0.74, "hydrogen_bonds_accepted": 0, "angle_from_the_leaving_atom": 94}, {"atoms": "Si2–N4", "group": "NH(Si)", "length_ang": 1.808, "bond_order": 0.65, "charge": -1.16, "hydrogen_bonds_accepted": 1, "angle_from_the_leaving_atom": 97}, {"atoms": "Si2–F8", "group": "F", "length_ang": 1.717, "bond_order": 0.48, "charge": -0.63, "hydrogen_bonds_accepted": 0, "angle_from_the_leaving_atom": 92}, {"atoms": "Si2–O9", "group": "OH₂", "length_ang": 1.906, "bond_order": 0.41, "charge": -0.71, "hydrogen_bonds_accepted": 0, "angle_from_the_leaving_atom": 176}]}, {"point": "saddle 3", "what": "Between the two ends of its descents, H34 moves from O9 to O12.", "unstable_mode_per_cm": "474i", "that_mode_mostly_changes": ["O9–H34", "O12–H34"], "free_energy_at_25_C_kJ_per_mol": {"ωB97M-V": -65.9, "PBE0-D3(BJ)": -61.9, "r²SCAN-D4": -71.1, "LC-ωPBE-D3(BJ)": -69.4, "ωB97M-V in C-PCM": -68.3}, "energy_without_thermal_terms_by_ωB97M-V_kJ_per_mol": -146.1, "note": "By ωB97M-V, with the thermal terms, it lies under a neighbouring minimum, and so is no barrier from that side.", "centre": "Si2", "centre's_charge": 1.75, "centre's_neighbours": [{"atoms": "Si2–N6", "group": "NH(Si), which leaves", "length_ang": 1.819, "bond_order": 0.63, "charge": -1.15, "hydrogen_bonds_accepted": 1}, {"atoms": "Si2–N1", "group": "NH₃", "length_ang": 2.016, "bond_order": 0.42, "charge": -0.75, "hydrogen_bonds_accepted": 0, "angle_from_the_leaving_atom": 172}, {"atoms": "Si2–N3", "group": "NH₃", "length_ang": 1.991, "bond_order": 0.43, "charge": -0.75, "hydrogen_bonds_accepted": 0, "angle_from_the_leaving_atom": 91}, {"atoms": "Si2–N4", "group": "NH(Si)", "length_ang": 1.787, "bond_order": 0.66, "charge": -1.19, "hydrogen_bonds_accepted": 0, "angle_from_the_leaving_atom": 96}, {"atoms": "Si2–F8", "group": "F", "length_ang": 1.734, "bond_order": 0.47, "charge": -0.64, "hydrogen_bonds_accepted": 0, "angle_from_the_leaving_atom": 91}, {"atoms": "Si2–O9", "group": "OH", "length_ang": 1.813, "bond_order": 0.49, "charge": -0.77, "hydrogen_bonds_accepted": 1, "angle_from_the_leaving_atom": 97}], "other_changing_bonds": [{"atoms": "O9–H34", "length_ang": 1.228, "bond_order": 0.4}, {"atoms": "O12–H34", "length_ang": 1.185, "bond_order": 0.44}]}, {"point": "intermediate 3", "what": "an adduct", "molecules": "Si₃H₁₅N₄OF + H₃O⁺ + 2 H₂O", "free_energy_at_25_C_kJ_per_mol": {"ωB97M-V": -62.1, "PBE0-D3(BJ)": -58.2, "r²SCAN-D4": -66.3, "LC-ωPBE-D3(BJ)": -65.5, "ωB97M-V in C-PCM": -62.1}, "energy_without_thermal_terms_by_ωB97M-V_kJ_per_mol": -147.1, "centre": "Si2", "centre's_charge": 1.75, "centre's_neighbours": [{"atoms": "Si2–N6", "group": "NH(Si), which leaves", "length_ang": 1.8, "bond_order": 0.64, "charge": -1.18, "hydrogen_bonds_accepted": 0}, {"atoms": "Si2–N1", "group": "NH₃", "length_ang": 1.976, "bond_order": 0.44, "charge": -0.75, "hydrogen_bonds_accepted": 0, "angle_from_the_leaving_atom": 90}, {"atoms": "Si2–N3", "group": "NH₃", "length_ang": 2.039, "bond_order": 0.4, "charge": -0.75, "hydrogen_bonds_accepted": 0, "angle_from_the_leaving_atom": 90}, {"atoms": "Si2–N4", "group": "NH(Si)", "length_ang": 1.821, "bond_order": 0.63, "charge": -1.15, "hydrogen_bonds_accepted": 1, "angle_from_the_leaving_atom": 95}, {"atoms": "Si2–F8", "group": "F", "length_ang": 1.711, "bond_order": 0.49, "charge": -0.63, "hydrogen_bonds_accepted": 0, "angle_from_the_leaving_atom": 92}, {"atoms": "Si2–O9", "group": "OH", "length_ang": 1.808, "bond_order": 0.51, "charge": -0.83, "hydrogen_bonds_accepted": 1, "angle_from_the_leaving_atom": 173}], "imaginary_modes_counted_as_real_per_cm": ["58i"]}, {"point": "saddle 4", "what": "Between the two ends of its descents, H27 moves from O12 to N6 and H31 moves from O11 to O12.", "unstable_mode_per_cm": "650i", "that_mode_mostly_changes": ["O11–H31", "O12–H31"], "free_energy_at_25_C_kJ_per_mol": {"ωB97M-V": -53.6, "PBE0-D3(BJ)": -52.7, "r²SCAN-D4": -64.1, "LC-ωPBE-D3(BJ)": -57.8, "ωB97M-V in C-PCM": -54.8}, "energy_without_thermal_terms_by_ωB97M-V_kJ_per_mol": -146.3, "centre": "Si2", "centre's_charge": 1.74, "centre's_neighbours": [{"atoms": "Si2–N6", "group": "NH(Si), which leaves", "length_ang": 1.842, "bond_order": 0.6, "charge": -1.12, "hydrogen_bonds_accepted": 1}, {"atoms": "Si2–N1", "group": "NH₃", "length_ang": 2.0, "bond_order": 0.43, "charge": -0.75, "hydrogen_bonds_accepted": 0, "angle_from_the_leaving_atom": 91}, {"atoms": "Si2–N3", "group": "NH₃", "length_ang": 1.995, "bond_order": 0.43, "charge": -0.75, "hydrogen_bonds_accepted": 0, "angle_from_the_leaving_atom": 170}, {"atoms": "Si2–N4", "group": "NH(Si)", "length_ang": 1.795, "bond_order": 0.64, "charge": -1.19, "hydrogen_bonds_accepted": 0, "angle_from_the_leaving_atom": 97}, {"atoms": "Si2–F8", "group": "F", "length_ang": 1.768, "bond_order": 0.44, "charge": -0.62, "hydrogen_bonds_accepted": 1, "angle_from_the_leaving_atom": 88}, {"atoms": "Si2–O9", "group": "OH", "length_ang": 1.751, "bond_order": 0.57, "charge": -0.87, "hydrogen_bonds_accepted": 1, "angle_from_the_leaving_atom": 97}], "other_changing_bonds": [{"atoms": "N6–H27", "length_ang": 1.61, "bond_order": 0.2}, {"atoms": "O11–H31", "length_ang": 1.224, "bond_order": 0.41}, {"atoms": "O12–H27", "length_ang": 1.05, "bond_order": 0.63}, {"atoms": "O12–H31", "length_ang": 1.199, "bond_order": 0.43}]}, {"point": "intermediate 4", "what": "an adduct", "molecules": "Si₃H₁₆N₄OF⁺ + 3 H₂O", "free_energy_at_25_C_kJ_per_mol": {"ωB97M-V": -130.2, "PBE0-D3(BJ)": -117.6, "r²SCAN-D4": -123.1, "LC-ωPBE-D3(BJ)": -129.2, "ωB97M-V in C-PCM": -139.5}, "energy_without_thermal_terms_by_ωB97M-V_kJ_per_mol": -224.4, "centre": "Si2", "centre's_charge": 1.77, "centre's_neighbours": [{"atoms": "Si2–N6", "group": "NH₂(Si), which leaves", "length_ang": 1.982, "bond_order": 0.44, "charge": -0.93, "hydrogen_bonds_accepted": 0}, {"atoms": "Si2–N1", "group": "NH₃", "length_ang": 1.967, "bond_order": 0.45, "charge": -0.75, "hydrogen_bonds_accepted": 0, "angle_from_the_leaving_atom": 172}, {"atoms": "Si2–N3", "group": "NH₃", "length_ang": 1.959, "bond_order": 0.47, "charge": -0.75, "hydrogen_bonds_accepted": 0, "angle_from_the_leaving_atom": 86}, {"atoms": "Si2–N4", "group": "NH(Si)", "length_ang": 1.783, "bond_order": 0.66, "charge": -1.18, "hydrogen_bonds_accepted": 0, "angle_from_the_leaving_atom": 93}, {"atoms": "Si2–F8", "group": "F", "length_ang": 1.713, "bond_order": 0.48, "charge": -0.63, "hydrogen_bonds_accepted": 0, "angle_from_the_leaving_atom": 88}, {"atoms": "Si2–O9", "group": "OH", "length_ang": 1.731, "bond_order": 0.59, "charge": -0.89, "hydrogen_bonds_accepted": 1, "angle_from_the_leaving_atom": 91}]}, {"point": "saddle 5", "what": "Between the two ends of its descents, Si2–N6 breaks.", "unstable_mode_per_cm": "48i", "that_mode_mostly_changes": ["Si2–N6"], "free_energy_at_25_C_kJ_per_mol": {"ωB97M-V": -93.2, "PBE0-D3(BJ)": -80.5, "r²SCAN-D4": -89.2, "LC-ωPBE-D3(BJ)": -88.7, "ωB97M-V in C-PCM": -102.3}, "energy_without_thermal_terms_by_ωB97M-V_kJ_per_mol": -178.2, "centre": "Si2", "centre's_charge": 1.83, "centre's_neighbours": [{"atoms": "Si2–N6", "group": "NH₂(Si), which leaves", "length_ang": 3.095, "bond_order": 0.05, "charge": -1.03, "hydrogen_bonds_accepted": 0}, {"atoms": "Si2–N1", "group": "NH₃", "length_ang": 1.969, "bond_order": 0.46, "charge": -0.76, "hydrogen_bonds_accepted": 0, "angle_from_the_leaving_atom": 77}, {"atoms": "Si2–N3", "group": "NH₃", "length_ang": 1.881, "bond_order": 0.51, "charge": -0.77, "hydrogen_bonds_accepted": 0, "angle_from_the_leaving_atom": 165}, {"atoms": "Si2–N4", "group": "NH(Si)", "length_ang": 1.719, "bond_order": 0.8, "charge": -1.17, "hydrogen_bonds_accepted": 0, "angle_from_the_leaving_atom": 80}, {"atoms": "Si2–F8", "group": "F", "length_ang": 1.66, "bond_order": 0.57, "charge": -0.6, "hydrogen_bonds_accepted": 0, "angle_from_the_leaving_atom": 70}, {"atoms": "Si2–O9", "group": "OH", "length_ang": 1.693, "bond_order": 0.67, "charge": -0.89, "hydrogen_bonds_accepted": 1, "angle_from_the_leaving_atom": 96}]}, {"point": "the products' complex", "molecules": "Si₂H₁₁N₃OF⁺ + SiH₅N + 3 H₂O", "free_energy_at_25_C_kJ_per_mol": {"ωB97M-V": -133.9, "PBE0-D3(BJ)": -127.9, "r²SCAN-D4": -133.0, "LC-ωPBE-D3(BJ)": -131.2, "ωB97M-V in C-PCM": -142.6}, "energy_without_thermal_terms_by_ωB97M-V_kJ_per_mol": -213.3, "centre": "Si2", "centre's_charge": 1.84, "centre's_neighbours": [{"atoms": "Si2–N6", "group": "NH₂(Si), which leaves", "length_ang": 3.941, "bond_order": 0, "charge": -1.0, "hydrogen_bonds_accepted": 1}, {"atoms": "Si2–N1", "group": "NH₃", "length_ang": 1.953, "bond_order": 0.47, "charge": -0.77, "hydrogen_bonds_accepted": 0}, {"atoms": "Si2–N3", "group": "NH₃", "length_ang": 1.935, "bond_order": 0.47, "charge": -0.77, "hydrogen_bonds_accepted": 0}, {"atoms": "Si2–N4", "group": "NH(Si)", "length_ang": 1.72, "bond_order": 0.8, "charge": -1.19, "hydrogen_bonds_accepted": 0}, {"atoms": "Si2–F8", "group": "F", "length_ang": 1.648, "bond_order": 0.57, "charge": -0.6, "hydrogen_bonds_accepted": 0}, {"atoms": "Si2–O9", "group": "OH", "length_ang": 1.649, "bond_order": 0.74, "charge": -0.91, "hydrogen_bonds_accepted": 1}]}], "another_path": {"mechanism": "associative: the centre takes a new group, and the bond breaks afterwards", "points": ["the reactants' complex", "saddle 1", "intermediate 1", "saddle 2", "intermediate 2", {"point": "saddle 6", "what": "Between the two ends of its descents, H26 moves from O9 to O12 and H27 moves from O12 to N6.", "unstable_mode_per_cm": "1125i", "that_mode_mostly_changes": ["N6–H27", "O12–H27"], "free_energy_at_25_C_kJ_per_mol": {"ωB97M-V": -51.9, "PBE0-D3(BJ)": -54.5, "r²SCAN-D4": -64.0, "LC-ωPBE-D3(BJ)": -60.7, "ωB97M-V in C-PCM": -58.5}, "energy_without_thermal_terms_by_ωB97M-V_kJ_per_mol": -138.7, "centre": "Si2", "centre's_charge": 1.76, "centre's_neighbours": [{"atoms": "Si2–N6", "group": "NH₂(Si), which leaves", "length_ang": 1.882, "bond_order": 0.55, "charge": -1.04, "hydrogen_bonds_accepted": 0}, {"atoms": "Si2–N1", "group": "NH₃", "length_ang": 1.957, "bond_order": 0.47, "charge": -0.75, "hydrogen_bonds_accepted": 0, "angle_from_the_leaving_atom": 91}, {"atoms": "Si2–N3", "group": "NH₃", "length_ang": 1.978, "bond_order": 0.45, "charge": -0.75, "hydrogen_bonds_accepted": 0, "angle_from_the_leaving_atom": 174}, {"atoms": "Si2–N4", "group": "NH(Si)", "length_ang": 1.779, "bond_order": 0.66, "charge": -1.19, "hydrogen_bonds_accepted": 0, "angle_from_the_leaving_atom": 95}, {"atoms": "Si2–F8", "group": "F", "length_ang": 1.704, "bond_order": 0.5, "charge": -0.64, "hydrogen_bonds_accepted": 0, "angle_from_the_leaving_atom": 89}, {"atoms": "Si2–O9", "group": "OH₂", "length_ang": 1.84, "bond_order": 0.47, "charge": -0.72, "hydrogen_bonds_accepted": 0, "angle_from_the_leaving_atom": 92}], "other_changing_bonds": [{"atoms": "N6–H27", "length_ang": 1.273, "bond_order": 0.45}, {"atoms": "O9–H26", "length_ang": 1.052, "bond_order": 0.6}, {"atoms": "O12–H26", "length_ang": 1.459, "bond_order": 0.23}, {"atoms": "O12–H27", "length_ang": 1.249, "bond_order": 0.4}], "other_imaginary_modes_counted_as_real_per_cm": ["25i"]}, "intermediate 4", "saddle 5", "the products' complex"]}, "ways_into_side_wells": [{"from": "the reactants' complex", "to": "an adduct", "point": "saddle 7", "what": "Between the two ends of its descents, Si2–O9 forms.", "unstable_mode_per_cm": "102i", "that_mode_mostly_changes": ["Si2–O9"], "free_energy_at_25_C_kJ_per_mol": {"ωB97M-V": -8.5, "PBE0-D3(BJ)": -1.4, "r²SCAN-D4": -1.5, "LC-ωPBE-D3(BJ)": -10.5, "ωB97M-V in C-PCM": -12.1}, "energy_without_thermal_terms_by_ωB97M-V_kJ_per_mol": -84.2, "centre": "Si2", "centre's_charge": 1.76, "centre's_neighbours": [{"atoms": "Si2–N6", "group": "NH(Si), which leaves", "length_ang": 1.686, "bond_order": 0.86, "charge": -1.18, "hydrogen_bonds_accepted": 0}, {"atoms": "Si2–N1", "group": "NH₃", "length_ang": 1.824, "bond_order": 0.59, "charge": -0.79, "hydrogen_bonds_accepted": 0, "angle_from_the_leaving_atom": 115}, {"atoms": "Si2–N3", "group": "NH₃", "length_ang": 1.846, "bond_order": 0.58, "charge": -0.79, "hydrogen_bonds_accepted": 0, "angle_from_the_leaving_atom": 102}, {"atoms": "Si2–N4", "group": "NH(Si)", "length_ang": 1.684, "bond_order": 0.89, "charge": -1.17, "hydrogen_bonds_accepted": 0, "angle_from_the_leaving_atom": 121}, {"atoms": "Si2–O9", "group": "OH₂", "length_ang": 2.54, "bond_order": 0.13, "charge": -0.77, "hydrogen_bonds_accepted": 0, "angle_from_the_leaving_atom": 81}]}, {"from": "an adduct", "to": "an adduct", "point": "saddle 8", "what": "Between the two ends of its descents, H28 moves from O10 to O11, H29 moves from O9 to O10 and H32 moves from O11 to F8.", "unstable_mode_per_cm": "503i", "that_mode_mostly_changes": ["O9–H29", "O10–H29"], "free_energy_at_25_C_kJ_per_mol": {"ωB97M-V": -33.1, "PBE0-D3(BJ)": -38.3, "r²SCAN-D4": -42.0, "LC-ωPBE-D3(BJ)": -43.1, "ωB97M-V in C-PCM": -31.3}, "energy_without_thermal_terms_by_ωB97M-V_kJ_per_mol": -111.3, "centre": "Si2", "centre's_charge": 1.74, "centre's_neighbours": [{"atoms": "Si2–N6", "group": "NH(Si), which leaves", "length_ang": 1.722, "bond_order": 0.81, "charge": -1.17, "hydrogen_bonds_accepted": 0}, {"atoms": "Si2–N1", "group": "NH₃", "length_ang": 2.021, "bond_order": 0.42, "charge": -0.77, "hydrogen_bonds_accepted": 0, "angle_from_the_leaving_atom": 88}, {"atoms": "Si2–N3", "group": "NH₃", "length_ang": 1.851, "bond_order": 0.56, "charge": -0.81, "hydrogen_bonds_accepted": 0, "angle_from_the_leaving_atom": 117}, {"atoms": "Si2–N4", "group": "NH(Si)", "length_ang": 1.722, "bond_order": 0.8, "charge": -1.17, "hydrogen_bonds_accepted": 0, "angle_from_the_leaving_atom": 129}, {"atoms": "Si2–O9", "group": "OH", "length_ang": 1.782, "bond_order": 0.51, "charge": -0.79, "hydrogen_bonds_accepted": 1, "angle_from_the_leaving_atom": 94}], "other_changing_bonds": [{"atoms": "O9–H29", "length_ang": 1.228, "bond_order": 0.39}, {"atoms": "O10–H28", "length_ang": 1.034, "bond_order": 0.64}, {"atoms": "O10–H29", "length_ang": 1.182, "bond_order": 0.44}, {"atoms": "O11–H28", "length_ang": 1.518, "bond_order": 0.2}]}], "net_reaction": {"about": "That bond's reaction with the neutral reagent, between separate molecules in the continuum with no explicit water, each at 1 mol/L but for water, which is pure. Against eight measured equilibria, ωB97M-V's net reactions are 28 kJ/mol (109%) too favourable for the four in which HF replaces a borate's OH, and 6 (47%) off on average for the rest. Against the NBS tables (Wagman et al., J. Phys. Chem. Ref. Data 11, Suppl. 2, 1982), ωB97M-V in SMD hydrates a lone HF 14 kJ/mol (43%) too weakly, and a water 4 kJ/mol (16%) too strongly, which by itself makes the side with HF too high.", "smiles": "F + N[Si](N)(N[SiH3])N[SiH3] >> N[SiH3] + N[Si](N)(F)N[SiH3]", "free_energy_at_25_C_kJ_per_mol": {"ωB97M-V": -82.1, "PBE0-D3(BJ)": -77.0, "r²SCAN-D4": -86.6, "LC-ωPBE-D3(BJ)": -76.7, "CCSD(T)": -80.0, "ωB97M-V in C-PCM": -83.5}, "energy_without_thermal_terms_by_ωB97M-V_kJ_per_mol": -72.4}, "other_saddles_or_held_points": {"about": "These are the structures' own B3LYP-D4 energies, with no thermal terms, above the reactants' complex. None is on the paths above.", "list": [{"between": ["intermediate 1", "an adduct"], "is_a_saddle": true, "energy_kJ_per_mol": -1.3, "changing_bonds_ang": ["N–H 1.54", "O–H 1.14", "O–H 1.29", "O–H 1.06"]}, {"between": ["an adduct", "an adduct"], "is_a_saddle": true, "energy_kJ_per_mol": 5.0, "changing_bonds_ang": ["N–H 1.35", "O–H 1.52", "O–H 1.18", "O–H 1.03"]}, {"between": ["intermediate 2", "an adduct"], "is_a_saddle": true, "energy_kJ_per_mol": 10.2, "changing_bonds_ang": ["N–H 1.22", "O–H 1.32"]}, {"between": ["intermediate 4", "an adduct"], "is_a_saddle": true, "energy_kJ_per_mol": 11.2, "changing_bonds_ang": ["Si–F 2.74"]}, {"between": ["an adduct", "an adduct"], "is_a_saddle": true, "energy_kJ_per_mol": 12.4, "changing_bonds_ang": ["N–H 1.22", "O–H 1.03", "O–H 1.53", "O–H 1.03", "O–H 1.30", "O–H 1.55"]}, {"between": ["an adduct", "an adduct"], "is_a_saddle": true, "energy_kJ_per_mol": 13.8, "changing_bonds_ang": ["O–H 1.28", "O–H 1.15"]}, {"between": ["intermediate 4", "an adduct"], "is_a_saddle": true, "energy_kJ_per_mol": 16.7, "changing_bonds_ang": ["N–H 1.43", "O–H 1.12", "O–H 1.31", "O–H 1.13"]}, {"between": ["an adduct", "an adduct"], "is_a_saddle": true, "energy_kJ_per_mol": 17.8, "changing_bonds_ang": ["Si–F 2.62"]}, {"between": ["intermediate 3", "an adduct"], "is_a_saddle": true, "energy_kJ_per_mol": 19.2, "changing_bonds_ang": ["Si–F 2.52", "F–H 1.18", "O–H 1.17"]}, {"between": ["the reactants' complex", "an adduct"], "is_a_saddle": true, "energy_kJ_per_mol": 32.0, "changing_bonds_ang": ["Si–F 2.39", "F–H 1.14", "O–H 1.20"]}]}, "starts_in_the_search": 9287, "series": ["Si(NH₂)–NHSiH₃, with NH₂ or NHSiH₃ on the centre, in which what changes is the number of NHSiH₃ groups on the centre", "Si(NHSiH₃)(NH₂)₂–NHSiH₃ with each etchant"], "structures_ang": {"the separate cluster": ["N -2.078 -1.458 -0.126", "Si -0.740 -0.382 -0.084", "N -0.831 1.268 -0.572", "N 0.408 -1.050 -1.188", "Si 1.712 -0.251 -1.990", "N -0.308 -0.267 1.584", "Si 0.581 0.983 2.375", "H -2.837 -1.350 0.543", "H -2.434 -1.792 -1.020", "H -0.946 1.498 -1.558", "H -1.343 1.936 0.000", "H 0.391 -2.064 -1.290", "H 2.580 0.507 -1.050", "H 2.537 -1.284 -2.667", "H 1.243 0.717 -3.017", "H -0.499 -1.092 2.153", "H 1.868 1.288 1.695", "H -0.177 2.261 2.452", "H 0.874 0.532 3.760"], "the reactants' complex": ["N 0.990 -0.399 0.902", "Si 0.283 -0.413 -0.766", "N -1.297 0.396 -0.461", "N 1.125 0.554 -1.852", "Si 2.541 0.212 -2.820", "N 0.147 -2.033 -1.194", "Si 0.007 -2.801 -2.759", "F -2.514 -0.464 1.668", "O -1.741 1.324 3.384", "O 0.538 2.060 2.174", "O -0.645 -2.124 2.348", "O -0.551 3.089 -0.103", "H 0.489 -1.082 1.538", "H 0.927 0.540 1.375", "H -1.822 0.029 0.410", "H -1.936 0.278 -1.258", "H 0.810 1.529 -1.895", "H 2.254 0.444 -4.255", "H 2.886 -1.209 -2.592", "H 3.670 1.081 -2.410", "H 1.170 2.451 2.795", "H 1.095 -3.790 -2.945", "H 0.109 -1.734 -3.779", "H -1.297 -3.496 -2.881", "H -1.170 1.432 -0.331", "H -2.100 0.654 2.736", "H 0.069 -2.682 -0.404", "H -1.443 -1.548 2.178", "H -2.408 2.025 3.428", "H -0.282 1.845 2.701", "H -1.251 3.727 0.100", "H -0.527 -2.130 3.310", "H 1.983 -0.667 0.897", "H -0.110 2.902 0.761"], "saddle 1": ["N 1.091 0.334 1.044", "Si 0.654 -0.173 -0.646", "N -0.904 0.679 -1.052", "N 0.637 -1.804 -1.058", "Si -0.542 -3.074 -0.823", "N 1.839 0.607 -1.590", "Si 2.256 0.335 -3.259", "F -1.127 -1.137 0.801", "O -2.650 0.444 2.213", "O -0.636 2.220 2.209", "O 0.387 -1.822 2.803", "O -0.706 3.342 -0.261", "H 1.038 -0.465 1.714", "H 0.464 1.073 1.460", "H -1.099 0.629 -2.060", "H -0.878 1.708 -0.806", "H 1.473 -2.112 -1.558", "H -1.908 -2.676 -1.226", "H -0.534 -3.702 0.516", "H -0.094 -4.127 -1.779", "H -1.431 1.633 2.340", "H 3.058 -0.904 -3.430", "H 3.044 1.500 -3.723", "H 1.025 0.189 -4.076", "H -1.695 0.250 -0.555", "H -2.871 0.017 3.054", "H 2.306 1.412 -1.169", "H 0.813 -2.679 2.654", "H -2.121 -0.228 1.704", "H -0.406 2.576 3.080", "H -1.496 3.882 -0.418", "H -0.310 -1.752 2.102", "H 2.049 0.704 1.092", "H -0.724 3.122 0.701"], "intermediate 1": ["N -1.775 -0.266 -0.990", "Si 0.021 -1.059 -0.885", "N 0.616 0.381 -1.925", "N 0.047 -0.819 0.815", "Si 1.329 -1.262 1.896", "N -0.493 -2.429 -1.784", "Si 0.489 -3.770 -2.284", "F 1.640 -1.630 -0.862", "O -1.940 2.209 0.538", "O -1.006 1.674 3.025", "O 1.509 2.467 2.243", "O 0.561 2.726 -0.339", "H -2.461 -0.882 -0.540", "H -2.109 -0.130 -1.950", "H 0.037 0.563 -2.753", "H 1.569 0.218 -2.266", "H -0.759 -0.396 1.271", "H 2.569 -0.469 1.686", "H 0.845 -0.994 3.274", "H 1.688 -2.699 1.803", "H -1.475 -2.506 -2.042", "H 1.100 -4.499 -1.145", "H 1.580 -3.372 -3.208", "H -0.412 -4.707 -3.005", "H 2.232 1.823 2.271", "H -1.861 0.649 -0.507", "H -0.397 2.685 -0.082", "H -2.676 2.839 0.530", "H -1.300 2.248 3.748", "H -1.719 2.048 1.493", "H 1.290 2.571 1.286", "H -0.067 1.933 2.851", "H 0.686 3.580 -0.779", "H 0.642 1.277 -1.381"], "saddle 2": ["N -0.175 -2.000 0.299", "Si 0.098 -0.149 0.819", "N 0.863 1.607 1.152", "N -0.707 0.439 -0.651", "Si -2.182 1.364 -0.574", "N -1.138 -0.103 2.034", "Si -1.049 0.252 3.722", "F 1.460 -0.719 1.599", "O 1.997 -0.311 -0.963", "O 1.338 -1.927 -3.024", "O -1.345 -1.555 -2.646", "O 2.350 2.373 -1.340", "H -1.147 -2.187 0.031", "H 0.057 -2.644 1.061", "H 1.447 1.935 0.363", "H 0.133 2.317 1.271", "H -0.060 0.804 -1.352", "H -3.293 0.511 -0.091", "H -2.099 2.560 0.308", "H -2.482 1.824 -1.953", "H -1.993 -0.602 1.779", "H 0.014 1.264 3.938", "H -0.725 -0.931 4.566", "H -2.352 0.789 4.188", "H 1.453 1.646 1.989", "H 2.752 -0.703 -0.499", "H 3.277 2.636 -1.247", "H 1.557 -2.859 -2.869", "H 0.402 -2.271 -0.504", "H 1.815 -0.915 -1.733", "H 0.350 -1.878 -2.967", "H -1.771 -1.092 -3.383", "H -1.207 -0.864 -1.952", "H 2.362 1.389 -1.370"], "intermediate 2": ["N -0.364 -1.749 0.163", "Si 0.069 0.138 0.488", "N 0.815 1.925 0.829", "N -0.829 0.714 -0.972", "Si -2.234 1.729 -0.939", "N -1.271 0.335 1.642", "Si -1.165 0.316 3.355", "F 1.133 -0.403 1.721", "O 1.581 -0.103 -0.648", "O 1.278 -1.354 -2.927", "O -1.447 -1.398 -2.788", "O 3.838 -1.009 0.399", "H -1.368 -1.875 0.007", "H -0.122 -2.311 0.984", "H 1.401 2.257 0.058", "H 0.074 2.619 0.960", "H -0.201 1.007 -1.724", "H -3.401 0.996 -0.387", "H -2.074 2.979 -0.143", "H -2.542 2.122 -2.339", "H -2.213 0.168 1.291", "H -0.152 1.290 3.840", "H -0.813 -1.002 3.959", "H -2.490 0.703 3.914", "H 1.395 1.952 1.673", "H 2.423 -0.437 -0.218", "H 3.798 -1.005 1.369", "H 1.650 -2.249 -2.895", "H 0.111 -2.177 -0.638", "H 1.482 -0.581 -1.534", "H 0.297 -1.476 -2.996", "H -1.899 -1.011 -3.554", "H -1.364 -0.657 -2.133", "H 4.603 -0.453 0.181"], "saddle 3": ["N 0.279 1.973 1.888", "Si -0.057 1.208 0.053", "N -1.288 2.757 -0.169", "N -1.378 0.206 0.721", "Si -1.397 -1.015 1.920", "N -0.300 0.733 -1.686", "Si 0.767 1.211 -2.960", "F 1.226 2.286 -0.392", "O 1.223 -0.014 0.446", "O -0.602 -2.036 -2.009", "O 1.426 -4.073 1.444", "O 1.505 -2.223 -0.483", "H -0.578 2.092 2.434", "H 0.743 2.885 1.847", "H -0.829 3.520 -0.677", "H -2.113 2.499 -0.719", "H -1.420 -2.291 -1.556", "H -0.542 -0.628 3.072", "H -2.791 -1.210 2.407", "H -0.923 -2.360 1.479", "H -2.210 0.190 0.131", "H 2.144 0.732 -2.685", "H 0.838 2.675 -3.232", "H 0.302 0.571 -4.222", "H -1.649 3.158 0.701", "H 2.113 0.369 0.460", "H -0.525 -1.046 -1.874", "H 2.218 -4.065 2.007", "H 1.466 -2.912 0.240", "H 0.697 -2.342 -1.073", "H -1.280 0.769 -1.975", "H 0.696 -3.840 2.041", "H 0.889 1.365 2.440", "H 1.348 -1.144 -0.020"], "intermediate 3": ["N -0.764 -1.718 0.070", "Si 0.137 -0.175 0.911", "N 0.985 -1.583 2.116", "N -0.543 0.986 -0.317", "Si -1.900 1.999 0.035", "N -1.222 -0.002 2.079", "Si -1.164 0.750 3.619", "F 1.086 0.961 1.769", "O 1.547 -0.539 -0.160", "O 1.413 -0.967 -2.576", "O -1.062 -0.232 -2.772", "O 3.087 0.608 -3.845", "H -0.214 -2.146 -0.680", "H -1.650 -1.431 -0.356", "H 1.516 -2.291 1.603", "H 1.648 -1.132 2.753", "H 0.192 1.483 -0.825", "H -3.156 1.214 0.136", "H -1.798 2.872 1.234", "H -2.060 2.920 -1.131", "H -2.054 -0.571 1.931", "H -0.883 2.209 3.572", "H -0.137 0.165 4.533", "H -2.488 0.566 4.274", "H 0.306 -2.071 2.706", "H 2.325 -0.007 0.060", "H 2.700 1.471 -4.069", "H 2.036 -0.356 -3.082", "H -0.995 -2.472 0.724", "H 1.509 -0.760 -1.508", "H 0.458 -0.697 -2.800", "H -1.251 0.462 -3.423", "H -0.990 0.240 -1.888", "H 3.385 0.243 -4.694"], "saddle 4": ["N 0.245 -0.934 2.468", "Si 0.015 0.019 0.725", "N 0.292 1.688 1.783", "N -1.758 0.060 1.005", "Si -2.878 1.114 0.247", "N 0.059 -1.577 -0.194", "Si -1.397 -2.494 -0.464", "F 1.783 0.021 0.698", "O -0.093 1.070 -0.671", "O 1.824 2.645 -1.685", "O 3.015 0.287 -1.616", "O 1.304 -1.169 -2.505", "H 1.222 -1.202 2.618", "H -0.302 -1.799 2.502", "H 1.204 1.734 2.247", "H -0.426 1.827 2.499", "H -2.143 -0.459 1.792", "H -4.220 0.854 0.840", "H -2.586 2.563 0.448", "H -2.998 0.912 -1.222", "H 0.826 -2.180 0.116", "H -2.322 -1.771 -1.366", "H -2.128 -2.894 0.768", "H -0.995 -3.756 -1.149", "H 0.242 2.501 1.163", "H -0.384 0.620 -1.475", "H 0.761 -1.359 -1.627", "H 2.699 1.222 -1.802", "H 1.503 3.001 -2.528", "H 1.051 2.153 -1.291", "H 2.199 -0.457 -2.143", "H 2.761 0.169 -0.666", "H -0.038 -0.391 3.290", "H 1.663 -2.019 -2.807"], "intermediate 4": ["N 0.242 1.183 1.979", "Si 0.195 -0.248 0.630", "N -1.699 0.202 0.414", "N 1.887 -0.741 0.902", "Si 2.461 -1.749 2.173", "N -0.131 -1.680 -0.702", "Si 1.339 -2.359 -1.495", "F -0.323 -1.334 1.849", "O 0.518 0.893 -0.630", "O -1.179 2.394 -2.033", "O -1.655 3.194 0.615", "O -1.992 -0.235 -2.571", "H -0.306 2.012 1.716", "H 1.207 1.498 2.113", "H -1.892 1.201 0.583", "H -2.285 -0.333 1.060", "H 2.617 -0.187 0.456", "H 1.934 -3.136 2.096", "H 2.149 -1.246 3.541", "H 3.944 -1.821 2.060", "H -0.767 -1.328 -1.437", "H 0.838 -3.108 -2.676", "H 2.203 -1.259 -1.958", "H 2.010 -3.299 -0.583", "H -2.046 0.013 -0.537", "H 1.445 1.016 -0.873", "H -0.648 -2.440 -0.244", "H -2.474 3.677 0.797", "H -0.733 2.955 -2.685", "H -0.459 1.885 -1.570", "H -1.829 0.734 -2.595", "H -1.595 3.133 -0.364", "H -0.093 0.874 2.897", "H -2.884 -0.362 -2.928"], "saddle 5": ["N 0.021 -0.611 2.720", "Si 0.039 0.495 1.091", "N 0.257 2.035 2.147", "N -1.642 0.192 0.889", "Si -2.653 0.790 -0.388", "N 0.131 -2.383 -0.044", "Si -1.403 -3.176 -0.048", "F 1.611 -0.030 1.001", "O 0.142 1.269 -0.411", "O 2.521 2.412 -1.087", "O 2.919 0.683 -3.181", "O 0.530 -0.479 -2.514", "H 0.868 -0.502 3.287", "H -0.007 -1.597 2.439", "H -0.288 2.028 3.018", "H -0.037 2.873 1.630", "H -2.132 -0.383 1.570", "H -4.028 0.317 -0.077", "H -2.680 2.273 -0.449", "H -2.292 0.282 -1.733", "H 0.930 -2.863 0.370", "H -2.323 -2.395 -0.907", "H -1.936 -3.228 1.339", "H -1.380 -4.579 -0.553", "H 1.237 2.193 2.419", "H 0.259 0.156 -1.808", "H 0.415 -1.933 -0.917", "H 2.757 1.846 -1.864", "H 2.440 3.310 -1.442", "H 0.999 1.714 -0.629", "H 2.075 0.191 -3.022", "H 3.624 0.035 -3.036", "H -0.780 -0.458 3.343", "H -0.196 -0.473 -3.156"], "the products' complex": ["N -1.044 -0.961 1.496", "Si -0.475 0.794 0.855", "N 0.178 2.574 0.472", "N -1.957 1.021 0.012", "Si -2.648 2.222 -1.038", "N 1.797 -2.369 0.250", "Si 1.027 -3.463 -0.872", "F -0.372 1.208 2.447", "O 0.884 0.189 0.144", "O 0.659 3.120 -2.352", "O 0.987 -2.224 3.197", "O 0.990 0.407 -2.624", "H -0.337 -1.401 2.114", "H -1.240 -1.631 0.745", "H -0.420 3.318 0.846", "H 1.087 2.691 0.930", "H -2.581 0.214 0.063", "H -4.123 2.086 -0.961", "H -2.249 3.581 -0.604", "H -2.241 2.053 -2.457", "H 1.663 -2.579 1.246", "H 1.315 -2.982 -2.243", "H 1.475 -4.877 -0.755", "H -0.432 -3.411 -0.607", "H 0.344 2.788 -0.532", "H 1.165 -0.779 0.206", "H 0.196 -0.027 -2.971", "H 1.520 3.542 -2.489", "H 0.802 2.168 -2.576", "H 0.942 0.279 -1.648", "H 0.666 -2.845 3.869", "H 1.527 -1.587 3.690", "H -1.903 -0.899 2.053", "H 2.797 -2.222 0.092"], "saddle 6": ["N 0.014 -0.934 2.635", "Si 0.044 -0.029 0.900", "N 0.159 1.699 1.857", "N -1.731 0.078 0.829", "Si -2.698 0.963 -0.286", "N 0.134 -1.675 -0.008", "Si -1.296 -2.714 -0.085", "F 1.744 -0.043 1.019", "O 0.167 0.925 -0.668", "O 2.202 2.492 -1.033", "O 2.995 0.572 -2.787", "O 0.741 -0.854 -2.298", "H 0.865 -1.493 2.759", "H -0.775 -1.580 2.744", "H 1.067 1.862 2.304", "H -0.559 1.788 2.583", "H -2.249 -0.227 1.652", "H -4.119 0.756 0.104", "H -2.446 2.431 -0.283", "H -2.536 0.500 -1.688", "H 0.959 -2.208 0.288", "H -2.247 -2.201 -1.091", "H -1.953 -2.871 1.234", "H -0.817 -4.052 -0.522", "H 0.004 2.489 1.223", "H 0.336 0.291 -1.490", "H 0.438 -1.388 -1.211", "H 2.604 1.875 -1.700", "H 2.006 3.308 -1.519", "H 0.908 1.616 -0.742", "H 2.212 -0.028 -2.669", "H 3.764 0.047 -2.519", "H -0.029 -0.308 3.447", "H 0.093 -1.088 -2.979"], "saddle 7": ["N -0.618 0.288 1.328", "Si -0.167 0.177 -0.436", "N -1.794 -0.587 -0.858", "N -0.135 1.641 -1.267", "Si -1.168 2.371 -2.468", "N 0.907 -1.069 -0.807", "Si 2.458 -1.039 -1.597", "F -1.469 -2.205 1.253", "O 1.962 1.160 0.540", "O 2.552 -0.771 2.340", "O 0.878 -2.929 2.086", "O -3.120 1.548 0.649", "H 0.134 0.591 1.954", "H -1.427 0.927 1.437", "H -2.590 0.034 -0.641", "H -1.878 -0.904 -1.830", "H 0.696 2.198 -1.059", "H -2.165 1.363 -2.893", "H -1.873 3.557 -1.921", "H -0.351 2.800 -3.627", "H 1.926 -1.534 2.238", "H 3.593 -1.132 -0.647", "H 2.528 -2.210 -2.506", "H 2.572 0.211 -2.378", "H -1.882 -1.420 -0.221", "H 1.962 2.027 0.974", "H 0.599 -1.999 -0.510", "H 1.249 -3.550 1.442", "H 2.261 0.513 1.232", "H 2.474 -0.503 3.268", "H -3.915 1.344 1.166", "H -0.034 -2.705 1.741", "H -0.948 -0.676 1.608", "H -3.215 2.483 0.408"], "saddle 8": ["N -0.975 -0.689 2.757", "Si -0.660 -0.227 0.815", "N 0.525 1.051 1.441", "N -2.290 0.316 0.699", "Si -2.925 1.583 -0.303", "N -0.035 -1.816 0.596", "Si 0.925 -2.471 -0.693", "F 2.894 0.149 1.821", "O -0.262 0.279 -0.846", "O 1.662 1.401 -1.767", "O 3.760 0.785 -0.449", "O -1.608 -0.770 -2.895", "H -1.359 0.091 3.303", "H -0.122 -0.992 3.241", "H 1.519 0.645 1.621", "H 0.231 1.491 2.320", "H -2.932 0.039 1.441", "H -4.234 1.974 0.278", "H -2.033 2.770 -0.319", "H -3.148 1.175 -1.712", "H -0.142 -2.474 1.367", "H 0.170 -2.643 -1.959", "H 1.376 -3.811 -0.239", "H 2.117 -1.644 -0.994", "H 0.651 1.820 0.776", "H -0.773 -0.118 -1.606", "H -2.068 -0.099 -3.424", "H 2.516 1.157 -1.238", "H 0.722 0.860 -1.298", "H 1.546 2.363 -1.700", "H 4.173 0.005 -0.849", "H 3.454 0.493 0.477", "H -1.646 -1.459 2.858", "H -1.029 -1.234 -3.520"]}, "run_times": ["search by a learned potential (OrbMol-v2) plus a model of solvation (34 atoms): 1,637 s on 32 vCPUs (AMD EPYC).", "convergence of saddles, with the descents to their ends, by B3LYP-D4 in C-PCM water, in PySCF, 18 runs (34 atoms): 206 to 1,022 s each on 16 vCPUs (AMD EPYC, Intel Xeon).", "relaxation of the lowest candidates by B3LYP-D4 in C-PCM water, in PySCF, 7 runs (34 atoms): 100 to 625 s each on 16 vCPUs (AMD EPYC).", "vibrations by B3LYP-D4 in C-PCM water, in PySCF, 14 runs (34 atoms): 770 to 1,431 s each on 32 vCPUs (AMD EPYC, Intel Xeon).", "def2-TZVPD single points in PySCF, in four functionals in SMD water, and in ωB97M-V also in C-PCM and a vacuum, 18 runs (34 atoms): 615 to 1,009 s each on 8 vCPUs (AMD EPYC, Intel Xeon).", "search by a learned potential (OrbMol-v2) plus a model of solvation, 4 runs (14 to 19 atoms): 185 to 451 s each on 16 vCPUs (AMD EPYC, Intel Xeon).", "relaxation of the lowest candidates by B3LYP-D4 in C-PCM water, in PySCF (19 atoms): 219 s on 8 vCPUs (AMD EPYC).", "vibrations by B3LYP-D4 in C-PCM water, in PySCF, 2 runs (14 to 19 atoms): 147 to 234 s each on 16 vCPUs (AMD EPYC).", "relaxation of the lowest candidates by B3LYP-D4 in C-PCM water, in PySCF, 8 runs (2 to 15 atoms): 12 to 169 s each on 4 vCPUs (AMD EPYC, Intel Xeon).", "vibrations by B3LYP-D4 in C-PCM water, in PySCF, 3 runs (2 to 15 atoms): 7 to 311 s each on 4 vCPUs (AMD EPYC).", "search by a learned potential (OrbMol-v2) plus a model of solvation, 2 runs (2 to 7 atoms): 11 to 22 s each on 4 vCPUs (AMD EPYC).", "def2-TZVPD single points in PySCF, in four functionals in SMD water, and in ωB97M-V also in C-PCM and a vacuum, 5 runs (2 to 19 atoms): 11 to 300 s each on 4 vCPUs (AMD EPYC)."]}